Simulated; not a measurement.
{"formula": "La2ZnO4", "space_group": "Pnma", "property": "Bader charges", "method": {"name": "r²SCAN, with Bader's analysis of the density", "program": "our DFT code", "known_error": "In our tests on over 100 crystals, our DFT code's and VASP's mean charges of an element differed by 0.01 e in the median, and by about 0.3 e at most, in perchlorates, where our DFT code's match a calculation with all the electrons."}, "notes": ["A Bader charge is not an oxidation state: in a salt it's usually smaller, and in an alloy it also counts how the atoms share the space.", "Our own script averages the atoms' charges, and gives any maximum of the density on a bond between two like atoms of a non-metal or metalloid to those atoms.", "The remaining notes are on the crystal's structure and ground state.", "The gap in r²SCAN is typically 20 to 30% too narrow, by our tests."], "values": {"mean_charges_e": {"La": 2.14, "Zn": 1.16, "O": -1.36}, "mean_basin_volumes_Å3": {"La": 19.5, "Zn": 15.6, "O": 16.5}}, "structure": {"cell": {"a": 11.389, "b": 3.835, "c": 11.044}, "sites": [["La", "4c", 0.0972, 0.25, 0.1935], ["La", "4c", 0.113, 0.25, 0.5931], ["Zn", "4c", 0.1896, 0.25, 0.8838], ["O", "4c", 0.0177, 0.25, 0.3932], ["O", "4c", 0.0339, 0.25, 0.8268], ["O", "4c", 0.2535, 0.25, 0.0368], ["O", "4c", 0.2799, 0.25, 0.7403]], "relaxed_in": "r²SCAN", "starting_structure": "a calculated one from the Materials Project"}, "ground_state": {"method": "r²SCAN", "program": "our DFT code", "energy_above_hull_meV_per_atom": 37, "magnetic_order": "none"}, "run_times": {"this_property": ["Our DFT code, r²SCAN single point with Bader charges (28 atoms, 90 k-points): 19 s on 16 vCPUs (AMD EPYC)."]}}